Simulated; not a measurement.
{"formula": "In2O3", "space_group": "Pbcn", "property": "band gap", "method": {"name": "HSE06, without phonons or spin–orbit coupling, but for the values that name the coupling", "program": "dft", "known_error": "In our tests on 31 oxides and halides of Zn, Cd, Ga, In, Ge, Sn or Sb, HSE06's gap was nearly always narrower than the measured one, by 0.55 eV on average."}, "caution": "The crystal's structure or ground state is in some doubt; see the notes after the results.", "values": {"band_gap_eV": 2.48, "gap_type": "direct", "valence_top_at": "Γ", "conduction_bottom_at": "Γ", "least_direct_gap_eV": 2.48, "band_gap_with_spin_orbit_eV": 2.48}, "measured": ["Measured on In2O3 (cubic, Ia-3): band gap 2.8 eV.", "Measured on In2O3 (cubic bixbyite, Ia-3): band gap 2.7 eV (single crystal, photoemission).", "Measured on In2O3 (Ia-3): band gap 2.93 eV (single crystal, photoelectron spectroscopy).", "Measured on In2O3 (Ia-3): band gap 2.6 eV."], "structure": {"cell": {"a": 7.974, "b": 5.516, "c": 5.611}, "sites": [["In", "8d", 0.1146, 0.2475, 0.0288], ["O", "4c", 0, 0.9573, 0.25], ["O", "8d", 0.1508, 0.3904, 0.3955]], "relaxed_in": "r²SCAN", "starting_structure": "a calculated one from the Materials Project"}, "ground_state": {"method": "r²SCAN", "program": "dft", "energy_above_hull_meV_per_atom": 39, "band_gap_eV": 1.58, "magnetic_order": "none"}, "notes_on_the_results": {"notes": ["Spin–orbit coupling doesn't change the gap in r²SCAN on this structure, and so is taken not to change HSE06's.", "The remaining notes are on the crystal's structure and ground state.", "The crystal lies 39 meV per atom above another structure of this formula, a measured one (COD 2310009) in space group Ia-3."]}, "run_times": {"this_property": ["HSE06 single point with band energies (20 atoms, 32 k-points, bands at 2 k-points): 66 s on 16 vCPUs (Intel Xeon).", "r²SCAN+SOC single point with band energies (20 atoms, 36 k-points, with a search for the band edges): 4.3 min on 16 vCPUs (AMD EPYC).", "Together these used 86 vCPU-minutes.", "Of these, the runs added for a study of the band edges with spin–orbit coupling used 69 vCPU-minutes."]}}